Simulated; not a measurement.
{"formula": "Ra2Cu2O3", "space_group": "C2/m", "property": "effective masses", "method": {"name": "r²SCAN without spin–orbit coupling or phonons, as the bare bands' conductivity masses, averaged over each edge's carriers at 300 K", "program": "The DFT code and BoltzTraP2 26.3.1"}, "notes": ["A carrier's mass is the harmonic mean over directions.", "The distance to the next band is the least at one k-point, among the states within 0.1 eV of the edge.", "Spin–orbit coupling on its heavy atoms can change the masses markedly.", "Coordinates of k are in the reciprocal axes of the conventional cell.", "The remaining notes are on the crystal's structure and ground state.", "Nearly all the compounds of Ra from which the hull is built are copies of like elements' compounds, so a missing competing phase is likelier than usual.", "r²SCAN binds monovalent Cu in oxides too weakly against divalent Cu and the metal, by about 0.1 eV for each Cu atom in our test against measurement. So it makes Cu₂O unstable against CuO and Cu, though the real one is stable.", "r²SCAN puts Cu's and Ag's filled d levels too high, so such a compound's gap is typically 0.8 to 1.5 eV too narrow, and can close."], "caution": "Some of these results are doubtful; see the notes after them.", "values": {"electron_mass_mₑ": 0.83, "electron_masses_by_direction_mₑ": {"at 12° from [10−1]": 0.53, "along b": 1.1, "at 32° from the normal to the ab plane": 1.2}, "electron_density_of_states_mass_mₑ": 0.85, "effective_density_of_conduction_states_at_300_K_per_cm3": 2e+19, "conduction_bottom_at": "Γ", "distance_to_the_next_conduction_band_eV": 1.0, "hole_mass_mₑ": 6.4, "hole_masses_by_direction_mₑ": {"at 8° from c": 3.9, "along b": 6.8, "at 8° from the normal to the bc plane": 16}, "hole_density_of_states_mass_mₑ": 16, "effective_density_of_valence_states_at_300_K_per_cm3": 1.6e+21, "valence_top_at": "zone-boundary point k = (0.5, 0.5, 0)", "distance_to_the_next_valence_band_eV": 0.0}, "structure": {"cell": {"a": 13.588, "b": 4.211, "c": 5.659, "beta": 101.41}, "sites": [["Ra", "4i", 0.3664, 0, 0.7078], ["Cu", "4i", 0.0839, 0, 0.7887], ["O", "2a", 0, 0, 0], ["O", "4i", 0.1693, 0, 0.5922]], "relaxed_in": "r²SCAN", "starting_structure": "a guess, made by putting other elements into another crystal's structure, with its cell estimated from like compounds, by learned potentials and a fit to DFT's volumes"}, "ground_state": {"method": "r²SCAN", "program": "dft", "energy_above_hull_meV_per_atom": 3, "magnetic_order": "none"}, "notes_on_the_results": {"notes": ["The gap of these bands, 1.80 eV, is well under HSE06's with spin–orbit coupling, 3.04, so their edges may be other states than the real ones, or have other shapes."], "on_the_method": {"known_error": "We have no test on bands as narrow as its holes', whose masses depend strongly on the functional, and whose real carriers often hop as small polarons."}}, "run_times": {"this_property": ["r²SCAN single point with band energies (7 atoms, 72 k-points, bands at 104 k-points): 29 s on 4 vCPUs (Intel Xeon).", "r²SCAN single point with band energies, 4 runs (7 atoms, 72 k-points): from 6 s (bands at 262 k-points) to 8 s (bands at 293 k-points) on 16 vCPUs, summing to 28 s.", "BoltzTraP2, band interpolation and Boltzmann transport (7 atoms, 3 bands, 619 irreducible k-points): 6 s on 4 vCPUs (AMD EPYC).", "Together these used 9.8 vCPU-minutes."]}}